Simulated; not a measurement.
{"formula": "Zn2P4O12·8H2O", "space_group": "P-1", "property": "spin–orbit splittings at the band edges", "method": {"name": "r²SCAN with spin–orbit coupling", "program": "dft", "known_error": "In our tests on 11 semiconductors with no atom heavier than tellurium, r²SCAN's split-off energies were typically 5% under the measured ones (in Carrier and Wei, arXiv:cond-mat/0403409), while its gaps are usually too narrow, and its spin splittings have had only one test against measurement (Sakano et al., arXiv:1205.3005)."}, "notes": ["The bands, and so the gap, were made self-consistent with spin–orbit coupling, with no atom moved.", "The crystal has an inversion, which with time reversal keeps every level twofold, so no band's spins are split.", "Coordinates of k are in the reciprocal axes of the conventional cell.", "The remaining notes are on the crystal's structure and ground state.", "A real form can lie above another if it is made at high pressure or temperature. DFT can also misrank two forms, as r²SCAN puts rutile above anatase, and hcp Co above bcc.", "The gap in r²SCAN is typically 20 to 30% too narrow, by our tests."], "caution": "The crystal's structure or ground state is in some doubt; see the notes after the results.", "structure": {"cell": {"a": 7.066, "b": 7.121, "c": 8.619, "alpha": 101.37, "beta": 106.2, "gamma": 96.43}, "sites": [["Zn", "1a", 0, 0, 0], ["Zn", "1g", 0, 0.5, 0.5], ["H", "2i", 0.0228, 0.3553, 0.7778], ["H", "2i", 0.1685, 0.5441, 0.26], ["H", "2i", 0.1997, 0.7724, 0.8679], ["H", "2i", 0.2527, 0.324, 0.0216], ["H", "2i", 0.2702, 0.1704, 0.8721], ["H", "2i", 0.3323, 0.8756, 0.0542], ["H", "2i", 0.4213, 0.6519, 0.1801], ["H", "2i", 0.4867, 0.4788, 0.712], ["P", "2i", 0.2703, 0.175, 0.4157], ["P", "2i", 0.34, 0.9054, 0.6302], ["O", "2i", 0.0452, 0.5605, 0.2872], ["O", "2i", 0.1679, 0.1314, 0.2351], ["O", "2i", 0.1729, 0.2227, 0.9225], ["O", "2i", 0.1975, 0.8133, 0.9826], ["O", "2i", 0.2143, 0.985, 0.4796], ["O", "2i", 0.2026, 0.7487, 0.6566], ["O", "2i", 0.2429, 0.3515, 0.5275], ["O", "2i", 0.395, 0.5221, 0.1971], ["O", "2i", 0.4461, 0.0705, 0.7771], ["O", "2i", 0.5082, 0.1949, 0.4521]], "relaxed_in": "r²SCAN", "starting_structure": "a calculated one from the Materials Project"}, "values": {"r²SCAN_gap_without_the_coupling_eV": 5.58, "r²SCAN_gap_with_the_coupling_eV": 5.58, "valence_top_at": "zone-boundary point k = (0.5, 0.5, −0.5)", "conduction_bottom_at": "Γ", "valence_spin_splitting_meV": 0, "valence_spin_splitting_coefficient_α_eV_Å": 0, "conduction_spin_splitting_meV": 0, "conduction_spin_splitting_coefficient_α_eV_Å": 0}, "ground_state": {"method": "r²SCAN", "program": "dft", "energy_above_hull_meV_per_atom": 22, "magnetic_order": "none"}, "notes_on_the_results": {"notes": ["Without the coupling, neither edge is a threefold level that lies clear of the other bands, so no split-off energy is given.", "The remaining notes are on the crystal's structure and ground state.", "The crystal lies 22 meV per atom above another structure of this formula, one from the Materials Project in space group P2_1/c."]}, "run_times": {"this_property": ["r²SCAN+SOC single point with band energies (42 atoms, 36 k-points, with a search for the band edges over many further k-points): 30 s on 16 vCPUs (AMD EPYC)."]}}